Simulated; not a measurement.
{"formula": "ScInO3", "space_group": "R-3", "property": "lattice thermal conductivity", "of": {"temperature_K": 300}, "method": {"name": "the phonons' Boltzmann equation with three-phonon, four-phonon and isotope scattering, and wave-like tunnelling between branches, on forces from r²SCAN", "program": "The DFT code, phono3py 4.13 and FourPhonon 1.3, with our own scripts for the force constants", "known_error": "In our test of r²SCAN near 300 K on 44 crystals that are bonded in three dimensions, it lay typically 13% above single crystals' measured values and 50% above polycrystals', and one in ten was off by a factor of 2."}, "notes": ["The crystal is taken as perfectly ordered, and any mixing of its elements on one kind of site, as in a solid solution, would usually lower the conductivity, and greatly if their masses differ widely.", "The conductivity is a mean over directions, for the perfect lattice as it is at 0 K, whether or not that survives to this temperature.", "The force constants were fitted to the forces in 142 randomly displaced supercells, with Born charges found by perturbation theory with r²SCAN.", "The strongest bonds set the cubic forces' share, which says little of a loosely held atom.", "The carriers' medians are weighted by the heat that each mode carries, and that of the free path needn't be the product of the other two. These medians follow whichever modes still carry the heat, so more scattering can raise them.", "Branches are counted from the lowest at each wavevector.", "The phonons' mesh has 1,089 wavevectors, and a listed mode's share of the heat is that of all its equivalent wavevectors together. The modes nearest Γ also stand for the longer waves that the mesh misses, so their shares, and those of the lowest frequencies, depend on the mesh.", "Tunnelling between branches is in the conductivity, and is left out of the shares of the heat and of the medians.", "The grains' walls are taken to scatter every phonon. The values by axis within one grain have the bulk crystal's tunnelling.", "Wavevectors q are in the reciprocal axes of the conventional cell.", "The remaining notes are on the crystal's structure and ground state.", "The gap in r²SCAN is typically 20 to 30% too narrow, by our tests."], "values": {"conductivity_W_per_m_K": 11, "conductivity_by_axis_W_per_m_K": {"a": 12, "b": 12, "c": 11}, "isotopically_pure_conductivity_W_per_m_K": 11, "conductivity_in_100_nm_grains_W_per_m_K": 6.0, "conductivity_by_axis_within_one_100_nm_grain_W_per_m_K": {"a": 6.2, "b": 6.2, "c": 5.5}, "frequency_below_which_heat_is_carried_in_100_nm_grains_cm-1": {"50%": 92, "90%": 262}, "percent_of_heat_by_the_lowest_three_branches_in_100_nm_grains": 70, "lattice_thermal_diffusivity_mm2_per_s": 4.3, "isochoric_heat_capacity_MJ_per_m3_K": 2.66, "heat_carriers": {"median_free_path_nm": 94, "median_speed_km_per_s": 3.5, "median_lifetime_ps": 23, "percent_of_heat_capacity_that_carries_half_the_heat": 0.5}, "frequency_below_which_heat_is_carried_cm-1": {"50%": 67, "90%": 181}, "percent_of_heat_by_frequency_cm-1": {"0 to 50": 37, "50 to 100": 40, "100 to 150": 9, "150 to 200": 6, "200 to 250": 3, "250 to 300": 2, "over 300": 4}, "percent_of_heat_by_branch": {"1": 21, "2": 37, "3": 26, "4": 2, "5": 2, "6": 2, "7 to 30": 10}, "modes_that_carry_the_most_heat": [{"branch": 3, "at": "q = (1/11, 0, 0)", "equivalent_wavevectors": 6, "frequency_cm-1": 48, "speed_km_per_s": 7.3, "lifetime_ps": 60, "percent_of_heat": 8.5}, {"branch": 2, "at": "q = (1/11, 0, 0)", "equivalent_wavevectors": 6, "frequency_cm-1": 24, "speed_km_per_s": 3.7, "lifetime_ps": 150, "percent_of_heat": 5.4}, {"branch": 2, "at": "q = (1/11, 0, 1/3)", "equivalent_wavevectors": 6, "frequency_cm-1": 37, "speed_km_per_s": 3.6, "lifetime_ps": 140, "percent_of_heat": 5.0}, {"branch": 3, "at": "q = (0, 0, 1/3)", "equivalent_wavevectors": 2, "frequency_cm-1": 51, "speed_km_per_s": 6.4, "lifetime_ps": 72, "percent_of_heat": 3.7}, {"branch": 1, "at": "q = (0, 1/11, 1/3)", "equivalent_wavevectors": 6, "frequency_cm-1": 37, "speed_km_per_s": 3.6, "lifetime_ps": 92, "percent_of_heat": 3.2}, {"branch": 3, "at": "q = (1/11, 0, 1/3)", "equivalent_wavevectors": 6, "frequency_cm-1": 70, "speed_km_per_s": 6.6, "lifetime_ps": 23, "percent_of_heat": 2.8}, {"branch": 1, "at": "q = (1/11, 0, 0)", "equivalent_wavevectors": 6, "frequency_cm-1": 24, "speed_km_per_s": 3.7, "lifetime_ps": 70, "percent_of_heat": 2.6}, {"branch": 2, "at": "q = (0, 1/11, 1/3)", "equivalent_wavevectors": 6, "frequency_cm-1": 39, "speed_km_per_s": 3.8, "lifetime_ps": 62, "percent_of_heat": 2.5}], "heat_capacity_weighted_anharmonic_linewidth_percent_of_frequency": 1.7, "cubic_forces_at_classical_thermal_displacements_percent_of_harmonic": 16, "four_phonon_percent_of_heat_carrying_phonons_scattering": 3, "tunnelling_percent_of_conductivity": 3}, "structure": {"cell": {"a": 5.418, "c": 14.408}, "sites": [["Sc", "6c", 0, 0, 0.1455], ["In", "6c", 0, 0, 0.3579], ["O", "18f", 0.0082, 0.3029, 0.7519]], "relaxed_in": "r²SCAN", "starting_structure": "a calculated one from the Open Quantum Materials Database"}, "ground_state": {"method": "r²SCAN", "program": "dft", "energy_above_hull_meV_per_atom": 37, "magnetic_order": "none"}, "notes_on_the_results": {"notes": ["The conductivity would be 3% higher without four-phonon scattering, and unchanged in the relaxation-time approximation.", "Our own correction for the longest sound waves, which phono3py's mesh samples poorly, gives 15% of the conductivity.", "Tunnelling isn't calculated again for the mean values without four-phonon scattering, with one isotope of each element and in grains, but is held at 0.34 W/(m K).", "By the fitted force constants, the lowest optical mode at Γ is 143 cm⁻¹, moving the atoms mostly along c, with 93% of its kinetic energy on In; and the lowest mode of the waves that double the cell, at q = (0, 1/2, 1), is 101 cm⁻¹, with 81% of its kinetic energy on In and 13% on O.", "A separate calculation of its harmonic spectrum, by frozen waves, found no imaginary mode at its own wavevectors."]}, "run_times": {"this_property": ["Drawing of randomly displaced supercells: 2 s on 4 vCPUs (AMD EPYC).", "r²SCAN single point, 116 runs: from 11 s (30 atoms, 9 k-points) to 25 s (50 atoms, 2×2×2 k-mesh) on 4 vCPUs (AMD EPYC), summing to 32 min.", "r²SCAN single point, 30 runs (50 atoms): from 7 s to 12 s (both of those: 9 k-points) on 16 vCPUs (AMD EPYC), summing to 4.8 min.", "r²SCAN DFPT permittivity and Born charges with their ground state (10 atoms, 98 k-points, further k-points of its own for the field's response): 8 s on 16 vCPUs (AMD EPYC).", "phono3py and FourPhonon, phonon Boltzmann transport with three-phonon scattering and randomly sampled four-phonon processes, after a fit of force constants to given forces (10 atoms, 1,089 three-phonon q-points): 4.4 min on 16 vCPUs (AMD EPYC).", "Together these used 4.6 vCPU-hours."]}}